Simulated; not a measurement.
{"formula": "CoTaTe2", "space_group": "P3m1", "property": "Seebeck coefficient against doping and temperature", "of": {"carriers": "electrons"}, "method": {"name": "Boltzmann equation at a constant relaxation time, on r²SCAN's bands with spin–orbit coupling and without rVV10", "program": "The DFT code and BoltzTraP2 26.3.1", "known_error": "In our tests on 18 doped crystals with gaps under 1 eV in r²SCAN, it missed 76 measured coefficients by 24 μV/K in the median, and nine in ten by under 100."}, "notes": ["BoltzTraP2 interpolated the bands from 489 k-points that symmetry leaves distinct, and misses further points near the edges by about 1 meV.", "Each mass is that of one parabolic band with as many electrons and the same conductivity or Seebeck coefficient. Those are of the electrons alone, and count the undoped crystal's own among them.", "The values without an axis are for grains of all orientations side by side.", "While one sign of carrier conducts, the coefficient depends on how the relaxation time changes with energy, and not on its length. The second set of values has scattering in proportion to the density of states, which in doped crystals missed measurements by more, nearly always falling short, and sometimes had the wrong sign.", "Doping only moves the Fermi level in the static crystal's bands, which is crude at 10²¹ per cm³. Phonon drag and polarons are left out, and whether the crystal can be so doped or so heated isn't calculated.", "The remaining notes are on the crystal's structure and ground state.", "Without spin–orbit coupling, a narrow gap in r²SCAN+rVV10 of a compound of Sb, Te, Hg or Tl can be too wide as well as too narrow.", "With spin–orbit coupling a gap in r²SCAN+rVV10 is usually too narrow, so it needn't be nearer the real one than the gap without."], "caution": "Some of these results are doubtful; see the notes after them.", "structure": {"cell": {"a": 3.975, "c": 6.916}, "sites": [["Co", "1a", 0, 0, 0], ["Ta", "1b", "1/3", "2/3", 0.1212], ["Te", "1a", 0, 0, 0.364], ["Te", "1c", "2/3", "1/3", 0.831]], "relaxed_in": "r²SCAN+rVV10", "starting_structure": "a calculated one from the Alexandria database"}, "values": {"net_doping_per_cm3": [1e+18, 1e+19, 1e+20, 1e+21], "seebeck_coefficient_microvolt_per_K": {"300 K": [-605, -410, -227, -116], "600 K": [-48, -353, -353, -184], "900 K": [17, -26, -282, -216]}, "seebeck_coefficient_with_scattering_by_density_of_states_microvolt_per_K": {"300 K": [-517, -323, -137, -17], "600 K": [202, -91, -241, -94], "900 K": [189, 171, -64, -148]}, "seebeck_coefficient_by_axis_microvolt_per_K": {"a": {"300 K": [-607, -411, -229, -122], "600 K": [-101, -386, -360, -191], "900 K": [-7, -52, -300, -223]}, "c": {"300 K": [-600, -405, -220, -93], "600 K": [93, -235, -321, -148], "900 K": [94, 62, -200, -178]}}, "conductivity_over_relaxation_time_1e18_per_ohm_m_s": {"300 K": [0.029, 0.29, 2.7, 20], "600 K": [0.21, 0.29, 2.0, 17], "900 K": [1.4, 1.4, 2.1, 15]}, "conductivity_over_relaxation_time_by_axis_1e18_per_ohm_m_s": {"a": {"300 K": [0.034, 0.34, 3.2, 24], "600 K": [0.23, 0.34, 2.4, 22], "900 K": [1.7, 1.7, 2.6, 19]}, "c": {"300 K": [0.02, 0.2, 1.8, 12], "600 K": [0.18, 0.19, 1.2, 9.3], "900 K": [1.0, 0.97, 1.2, 7.1]}}, "undoped_seebeck_coefficient_microvolt_per_K": {"300 K": -108, "600 K": 2, "900 K": 21}, "undoped_seebeck_coefficient_with_scattering_by_density_of_states_microvolt_per_K": {"300 K": 175, "600 K": 229, "900 K": 191}, "undoped_seebeck_coefficient_by_axis_microvolt_per_K": {"a": {"300 K": -277, "600 K": -50, "900 K": -2}, "c": {"300 K": 209, "600 K": 133, "900 K": 98}}, "undoped_conductivity_over_relaxation_time_1e18_per_ohm_m_s": {"300 K": 0.0015, "600 K": 0.21, "900 K": 1.5}, "undoped_conductivity_over_relaxation_time_by_axis_1e18_per_ohm_m_s": {"a": {"300 K": 0.0015, "600 K": 0.23, "900 K": 1.7}, "c": {"300 K": 0.0015, "600 K": 0.18, "900 K": 1.0}}, "undoped_carriers_of_each_sign_per_cm3": {"300 K": 2.7e+16, "600 K": 4.7e+18, "900 K": 3.6e+19}, "fermi_level_above_the_conduction_band_bottom_eV": {"300 K": [-0.11, -0.05, 0.01, 0.11], "600 K": [-0.22, -0.18, -0.07, 0.07], "900 K": [-0.25, -0.24, -0.16, 0.02]}, "conductivity_mass_in_electron_masses": {"300 K": [0.97, 0.97, 1.0, 1.4], "600 K": [1.4, 1.4, 1.4, 1.6], "900 K": [1.7, 1.7, 1.7, 1.9]}, "seebeck_mass_in_electron_masses": {"300 K": [2.4, 2.4, 2.6, 4.3], "600 K": [3.6, 3.6, 3.7, 4.2], "900 K": [3.7, 3.7, 3.7, 3.7]}, "highest_power_factor_over_relaxation_time_1e10_W_per_m_K2_s": {"300 K": 27, "600 K": 59, "900 K": 71}, "doping_at_that_power_factor_per_cm3": {"300 K": 1e+21, "600 K": 1e+21, "900 K": 1e+21}, "seebeck_coefficient_at_that_power_factor_microvolt_per_K": {"300 K": -116, "600 K": -184, "900 K": -216}, "gap_of_these_bands_eV": 0.4}, "ground_state": {"method": "r²SCAN+rVV10", "program": "dft", "energy_above_hull_meV_per_atom": 0, "magnetic_order": "none"}, "notes_on_the_results": {"notes": ["The undoped crystal's own electrons and holes change the coefficient by 10 μV/K or more up to 10¹⁹ per cm³ at 600 K and up to 10²⁰ at 900 K, and the second set's often at heavier doping and lower temperature too. Those values, of which some even have their sign reversed, hang on the gap, and on giving electrons and holes the same relaxation time. r²SCAN usually makes a gap too narrow. HSE06 gives these bands a gap of 0.70 eV.", "The bands have a gap of 0.40 eV, against a gap of 0.53 eV without spin–orbit coupling.", "Within 0.3 eV of their bottom, the conduction bands have minima at a point near k = (0, 0.22, 0.37) (6 valleys, in one spin–orbit branch) and at a point near k = (0, 0.28, 0.43) (6 valleys, in one spin–orbit branch, 0.12 eV higher). Here k is in the reciprocal axes of the conventional cell. Valleys with a barrier of under 15 meV between them count as one. Where the coupling parts the spins, a valley that is named for a point may lie beside it.", "The undoped values hang on the gap, and the coefficient above all on the assumption that electrons and holes have the same relaxation time. At 300 K the two sets disagree even in its sign, so the bands alone don't settle it. At 300 K they hold only for a perfect crystal, since a real one's defects can outnumber so few carriers.", "The highest power factor is sought among the dopings of 10¹⁷ to 10²¹ per cm³ that give the coefficient the carriers' own sign, and leave the Fermi level within 0.5 eV of the gap. At 300, 600 and 900 K it is still rising at one of those limits."]}, "run_times": {"this_property": ["r²SCAN single point, 2 runs (4 atoms): 5 s (144 k-points) and 8 s (450 k-points) on 4 vCPUs (AMD EPYC).", "r²SCAN single point with band energies, 3 runs (4 atoms, 288 k-points): from 7 s (bands at 12 k-points) to 14 s (bands at 162 k-points) on 4 vCPUs (AMD EPYC), summing to 31 s.", "r²SCAN+SOC single point with band energies, 2 runs (4 atoms, 243 k-points): 24 s (bands at 3 k-points) and 43 s (bands at 54 k-points) on 4 vCPUs (Intel Xeon).", "r²SCAN+SOC single point with band energies, 2 runs (4 atoms, 243 k-points): 19 s (bands at 252 k-points) and 33 s (bands at 220 k-points) on 16 vCPUs (Intel Xeon).", "BoltzTraP2, band interpolation and Boltzmann transport (4 atoms, 16 bands, 489 irreducible k-points): 21 s on 4 vCPUs (AMD EPYC).", "BoltzTraP2, band interpolation and search for valleys (4 atoms, 16 bands, 489 irreducible k-points): 17 s on 4 vCPUs (AMD EPYC).", "Together these used 24 vCPU-minutes."]}}